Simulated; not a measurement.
{"formula": "TiCoZnAl", "space_group": "F-43m", "property": "band gap", "method": {"name": "HSE06, without phonons or spin–orbit coupling", "program": "dft", "known_error": "In our tests HSE06 closed several narrow gaps, of up to 0.3 eV, and an optical one of 0.75 eV. A zero can also be false where the real crystal has a lower symmetry."}, "notes": ["The remaining notes are on the crystal's structure and ground state.", "r²SCAN puts the magnetic metals Cr, Fe and Co too low in energy beside many of their compounds, so one that has been made can seem unstable, most of all where that element is among its competing phases.", "r²SCAN can give a metal moments that are too large, or that the real one lacks, and can choose the wrong order."], "caution": "The crystal's structure or ground state is in some doubt; see the notes after the results.", "structure": {"cell": {"a": 5.966}, "sites": [["Ti", "4a", 0, 0, 0], ["Co", "4c", 0.25, 0.25, 0.25], ["Zn", "4d", 0.75, 0.75, 0.75], ["Al", "4b", 0.5, 0.5, 0.5]], "relaxed_in": "r²SCAN", "starting_structure": "a calculated one from the Open Quantum Materials Database"}, "values": {"band_gap_eV": 0.0}, "ground_state": {"method": "r²SCAN", "program": "dft", "energy_above_hull_meV_per_atom": 100, "band_gap_eV": 0.0, "magnetic_order": "antiferromagnetic"}, "notes_on_the_results": {"notes": ["The remaining notes are on the crystal's structure and ground state.", "In its magnetic order, a distortion strains the crystal by up to 0.3%, which is averaged out in the structure that is given."]}, "run_times": {"this_property": ["HSE06 single point with band energies (8 atoms, 196 k-points, bands at 5 k-points, spin-polarised): 48 s on 16 vCPUs (AMD EPYC).", "HSE06 single point (8 atoms, 196 k-points, spin-polarised): 22 s on 16 vCPUs (AMD EPYC).", "Together these used 19 vCPU-minutes."]}}